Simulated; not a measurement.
{"material": "amorphous SiO₂/largely crystalline HfO₂ with an oxide layer of 50% Sc and 50% Ta, at 10.9×10¹⁴ cations/cm²", "family": "thinner and thicker dipole layers between amorphous silica and largely crystalline hafnia", "design": {"dopant": "Ta", "codopant": "Sc", "share": 50, "cations": 12}, "added_cations_1e14_per_cm2": {"Sc": 5.44, "Ta": 5.44}, "method": "Learned potentials made this structure. NEP89 quenched the two films, and PET-MAD relaxed them, and then, with every mass set to 25 u, melted the middle of the stack at 5000 K, held it at 3200 K for 4.5 ps, cooled it to 1400 K in 9 ps and then to 100 K, and relaxed it. r²SCAN at 500 eV (PAW, Γ point, dipole correction) then relaxed it for up to 12 steps, towards 0.12 eV/Å. Atoms tagged 0 stayed where the potentials put them, and those tagged 2 moved as one body. The undoped stacks' and crystalline oxides' values were calculated beforehand in the DFT code, with the same PAW files. A threshold shift is the vacuum step of a blank, which is the same stack with a layer of HfO₂, less this stack's. The blank's layer has as many cations as this one. What HSE06 adds to the blank is taken from a blank with eight. No cell was tested for whether bonds still join the silica to the hafnia.", "check_against_measurements": "At this dose the method failed its check. With La, Al and Y, mean shifts from the blank were 0.37 V off, where predicting no shift gives 0.29, though the three came out in the measured order. From the stack with no layer, which wasn't the check's zero, they were 0.20 V off. The measured values were interpolated or scaled from other doses, and the other elements and quantities are unchecked at this one. Measured with Sc alone, in other stacks: −0.05 V for a whole film of its oxide, with fixed charge taken out (Adachi et al., ECS Transactions 11(4), 157, 2007). Measured with Ta alone, in other stacks: about +0.1 V from a cap of unknown dose (Sato et al., VLSI Symposium 2008).", "limits": "There is no silicon channel, gate metal or fixed charge, and the layer was put at the interface by hand. The potentials have no explicit long-range electrostatics. PET-MAD's energies favour large dipoles more than r²SCAN's do, so it probably exaggerates differences between layers. The slab's free faces can set its gap. The melt's height is fixed by an assumed volume for each oxide, which the added thickness mostly repeats.", "note": "This is one small glass. Its step scatters from glass to glass by 0.6 to 1.2 V, depending on the layer, so only the mean of many is a prediction. A state's shares are as the DFT code divides it among the atoms, and another division would give other shares.", "zero_of_the_shifts": "The blank only adds HfO₂ to HfO₂, which should shift nothing, yet its vacuum step lies 0.41 ± 0.05 V from that of the stack with no layer, for an unknown cause. So the zero of these shifts is unsure by about that much, and those from the blank were mostly more negative than the measured ones. This layer's mean shift is negative from the blank and positive from the stack with no layer, so the calculation doesn't show which way it moves a threshold.", "threshold_shift_of_all_cells_V": {"mean": -0.111, "standard_error": 0.075, "cells": 128, "mean_from_the_stack_with_no_layer": 0.299}, "r2SCAN": {"vacuum_step_hafnia_less_silica_eV": -1.799, "slab_gap_eV": 3.516, "highest_filled_state_shares": {"O": 0.95, "Si": 0.04, "Hf": 0.0, "Sc": 0.01, "Ta": 0.0}, "lowest_empty_state_shares": {"O": 0.33, "Si": 0.0, "Hf": 0.04, "Sc": 0.04, "Ta": 0.59}, "threshold_shift_V": 0.112, "largest_force_left_eV_per_angstrom": 2.416, "dopants": {"Sc": {"effective_coordination_number": 4.51, "oxygen_bond_angstrom": 2.052, "share_of_its_oxygens_on_Si": 0.36, "share_of_its_oxygens_on_Hf": 0.36}, "Ta": {"effective_coordination_number": 4.79, "oxygen_bond_angstrom": 1.919, "share_of_its_oxygens_on_Si": 0.12, "share_of_its_oxygens_on_Hf": 0.42}}, "Si_O_Si_bridges": 43, "oxygens_on_one_Si": 10, "O_O_bonds": 0}, "structure_from_the_learned_potentials": {"cell_angstrom": [10.5, 10.5, 31.0], "elements": "O O O O O Si O Si O O O O Si O Si O Si O Si O O O O Si O Si Si Si O Si O O O Si O Si Si O Si Si O O Si O O Si O Si O O O O O O O Si Si O O O O Si O O O O O O Si O O Si O Hf O O O O Hf Hf O O Hf O O Hf O O Hf O Hf O O O O O Hf O Hf O O O O O O O Hf O O O Hf Hf Hf O O Hf O Hf Hf O O O Hf Hf Hf O O O O O O Hf Hf Hf O O Hf O O O O O O Hf O O Sc Ta Ta O O Sc O O Ta O Sc O O Sc O O O O O O O O O O O Sc O Sc O Ta O Ta O Ta", "tags": "000101110101011001100000000101101110000000101101110011000101111110111101122221211211221121212222121122221221211221121212221111222112111211111212111111111111111111111111111111111111", "positions_angstrom": [[1.98, 3.914, 8.107], [7.871, 2.614, 8.224], [5.545, 5.747, 6.729], [5.394, 8.187, 10.61], [4.013, 0.08, 6.148], [2.073, 1.559, 12.062], [3.373, 5.066, 10.508], [0.866, 4.339, 11.822], [9.98, 6.447, 5.347], [3.678, 2.959, 16.382], [4.756, 4.007, 8.496], [0.131, 2.388, 15.341], [0.583, 4.335, 8.836], [8.254, 9.745, 12.275], [4.085, 8.618, 11.397], [0.914, 9.46, 9.086], [7.845, 2.907, 6.61], [1.867, 3.097, 11.634], [2.114, 10.384, 9.658], [8.814, 4.104, 6.088], [8.344, 1.584, 5.774], [6.611, 7.559, 8.406], [1.002, 4.284, 5.693], [5.262, 9.753, 6.765], [1.362, 9.98, 6.572], [8.335, 0.04, 6.296], [10.143, 5.045, 6.187], [0.66, 3.763, 14.518], [5.351, 8.254, 6.141], [0.427, 0.837, 14.731], [3.668, 1.299, 12.211], [2.798, 0.661, 8.4], [0.354, 5.173, 15.297], [7.666, 0.123, 11.054], [5.586, 2.778, 13.306], [9.176, 7.733, 5.985], [5.084, 4.227, 6.927], [10.095, 8.07, 7.282], [2.203, 3.553, 6.519], [0.196, 9.522, 7.637], [6.27, 3.27, 6.359], [4.989, 9.603, 8.352], [5.154, 1.899, 12.022], [9.394, 0.018, 7.552], [8.712, 1.182, 10.413], [4.798, 4.436, 10.028], [2.123, 1.965, 6.214], [3.219, 5.8, 11.957], [2.901, 4.804, 18.85], [8.009, 8.493, 14.721], [6.756, 10.362, 6.636], [8.835, 9.25, 5.368], [3.148, 7.388, 11.764], [4.556, 9.197, 12.842], [10.26, 2.956, 9.009], [2.582, 0.539, 6.801], [6.294, 7.138, 6.858], [3.242, 9.584, 10.461], [7.734, 7.048, 6.177], [5.973, 5.39, 10.522], [8.296, 3.676, 10.659], [8.984, 9.205, 13.638], [9.576, 0.076, 14.347], [1.645, 5.628, 12.516], [1.449, 0.804, 10.79], [10.331, 5.324, 7.79], [5.175, 3.016, 10.818], [0.531, 4.938, 10.354], [8.775, 2.598, 9.586], [4.232, 5.234, 13.02], [3.7, 4.014, 6.11], [6.072, 8.784, 9.287], [7.351, 3.134, 16.25], [1.894, 7.399, 24.125], [5.392, 0.716, 25.653], [0.144, 1.029, 23.827], [5.391, 3.523, 25.591], [0.089, 5.151, 19.757], [8.895, 2.149, 24.12], [5.353, 1.086, 20.294], [8.971, 9.846, 20.696], [1.892, 0.716, 25.648], [3.692, 3.906, 21.653], [5.53, 4.331, 18.266], [5.395, 8.776, 25.599], [5.395, 7.4, 24.13], [2.856, 9.304, 17.465], [8.825, 7.692, 22.029], [3.645, 10.064, 25.225], [2.002, 7.75, 21.908], [0.146, 10.066, 25.223], [5.409, 2.419, 22.014], [3.643, 1.03, 23.833], [8.894, 5.964, 25.65], [5.389, 5.962, 25.653], [7.148, 8.808, 23.648], [2.002, 1.321, 20.27], [0.144, 6.282, 23.831], [7.048, 8.908, 21.502], [5.404, 7.682, 22.045], [1.892, 5.962, 25.646], [3.643, 6.283, 23.83], [1.89, 3.523, 25.586], [7.143, 6.284, 23.838], [2.061, 1.796, 18.173], [3.637, 3.552, 23.636], [0.141, 4.812, 25.215], [5.464, 10.157, 21.777], [0.143, 8.803, 23.645], [1.33, 7.01, 17.976], [0.054, 3.731, 21.436], [3.64, 4.813, 25.217], [5.392, 2.148, 24.124], [8.894, 2.498, 21.988], [4.027, 0.138, 15.205], [7.145, 10.066, 25.229], [3.581, 10.409, 20.17], [1.892, 2.148, 24.117], [5.633, 6.166, 19.462], [1.897, 8.774, 25.594], [8.892, 3.524, 25.589], [0.139, 3.554, 23.632], [1.868, 6.347, 19.977], [10.177, 5.931, 17.219], [0.103, 8.896, 21.594], [3.829, 7.237, 19.97], [7.142, 3.557, 23.638], [7.144, 1.034, 23.839], [8.895, 8.775, 25.602], [5.338, 4.915, 21.157], [3.723, 2.598, 20.115], [7.142, 4.814, 25.222], [7.239, 3.678, 21.477], [3.787, 8.778, 21.465], [7.071, 7.427, 20.144], [8.898, 0.717, 25.65], [8.934, 6.404, 20.26], [1.915, 2.46, 21.973], [9.592, 4.019, 17.603], [1.309, 10.354, 21.328], [8.219, 6.075, 16.002], [3.652, 8.806, 23.643], [5.613, 8.204, 15.541], [8.895, 7.402, 24.131], [10.452, 9.744, 18.369], [1.352, 1.031, 13.412], [7.552, 3.372, 18.245], [8.529, 10.262, 18.829], [3.94, 3.358, 18.169], [7.88, 9.352, 17.315], [6.28, 0.82, 11.601], [3.375, 0.713, 16.999], [7.294, 9.695, 9.782], [1.99, 4.976, 21.503], [7.194, 4.653, 15.231], [7.737, 4.695, 13.49], [6.869, 4.229, 11.8], [8.924, 4.977, 21.746], [10.182, 8.189, 13.238], [0.084, 2.357, 17.845], [6.916, 2.412, 19.927], [7.534, 4.921, 19.658], [0.082, 7.736, 15.953], [2.567, 7.961, 14.749], [8.756, 1.479, 18.188], [2.216, 3.595, 14.29], [1.146, 0.063, 15.97], [6.776, 10.173, 19.622], [0.189, 7.568, 20.178], [10.383, 3.888, 13.047], [6.126, 6.989, 17.692], [0.861, 7.022, 14.176], [4.818, 1.485, 18.228], [4.157, 3.8, 14.448], [0.262, 2.389, 19.889], [4.16, 8.92, 14.647], [5.439, 5.07, 15.356], [1.095, 8.836, 17.175], [8.89, 7.001, 18.205], [7.293, 7.786, 16.452]]}, "structure_after_r2SCAN": {"cell_angstrom": [10.5, 10.5, 31.0], "elements": "O O O O O Si O Si O O O O Si O Si O Si O Si O O O O Si O Si Si Si O Si O O O Si O Si Si O Si Si O O Si O O Si O Si O O O O O O O Si Si O O O O Si O O O O O O Si O O Si O Hf O O O O Hf Hf O O Hf O O Hf O O Hf O Hf O O O O O Hf O Hf O O O O O O O Hf O O O Hf Hf Hf O O Hf O Hf Hf O O O Hf Hf Hf O O O O O O Hf Hf Hf O O Hf O O O O O O Hf O O Sc Ta Ta O O Sc O O Ta O Sc O O Sc O O O O O O O O O O O Sc O Sc O Ta O Ta O Ta", "tags": "000101110101011001100000000101101110000000101101110011000101111110111101122221211211221121212222121122221221211221121212221111222112111211111212111111111111111111111111111111111111", "positions_angstrom": [[1.98, 3.914, 8.107], [7.871, 2.614, 8.224], [5.545, 5.747, 6.729], [5.442, 8.355, 10.721], [4.013, 0.08, 6.148], [2.274, 1.76, 11.904], [3.61, 5.416, 10.408], [1.091, 4.479, 11.74], [9.98, 6.447, 5.347], [4.407, 3.228, 16.38], [4.756, 4.007, 8.496], [0.437, 2.724, 15.294], [0.583, 4.335, 8.836], [8.369, 9.877, 12.176], [4.15, 8.806, 11.557], [0.914, 9.46, 9.086], [7.845, 2.907, 6.61], [2.162, 3.309, 11.469], [2.119, 10.393, 9.662], [8.814, 4.104, 6.088], [8.344, 1.584, 5.774], [6.611, 7.559, 8.406], [1.002, 4.284, 5.693], [5.262, 9.753, 6.765], [1.362, 9.98, 6.572], [8.335, 0.04, 6.296], [10.143, 5.045, 6.187], [0.966, 4.072, 14.447], [5.351, 8.254, 6.141], [0.627, 1.218, 14.576], [3.848, 1.436, 12.046], [2.798, 0.661, 8.4], [0.608, 5.55, 15.06], [7.744, 0.175, 10.926], [5.844, 2.865, 13.218], [9.176, 7.733, 5.985], [5.084, 4.227, 6.927], [10.095, 8.07, 7.282], [2.203, 3.553, 6.519], [0.196, 9.522, 7.637], [6.27, 3.27, 6.359], [4.989, 9.603, 8.352], [5.334, 2.038, 11.921], [9.394, 0.018, 7.552], [8.826, 1.179, 10.297], [4.972, 4.615, 9.95], [2.123, 1.965, 6.214], [3.481, 5.953, 11.928], [3.501, 5.16, 18.464], [8.411, 8.806, 14.579], [6.756, 10.362, 6.636], [8.835, 9.25, 5.368], [3.328, 7.548, 12.102], [4.56, 9.485, 12.991], [10.26, 2.956, 9.009], [2.582, 0.539, 6.801], [6.294, 7.138, 6.858], [3.175, 9.558, 10.545], [7.734, 7.048, 6.177], [6.219, 5.516, 10.352], [8.303, 3.634, 10.72], [9.301, 9.562, 13.457], [9.762, 0.508, 14.115], [1.893, 5.749, 12.43], [1.542, 0.936, 10.738], [10.331, 5.324, 7.79], [5.294, 3.248, 10.826], [0.598, 5.029, 10.314], [8.779, 2.629, 9.576], [4.585, 5.289, 12.844], [3.7, 4.014, 6.11], [6.08, 8.795, 9.294], [7.915, 3.625, 16.29], [2.826, 8.09, 24.148], [6.323, 1.407, 25.676], [1.075, 1.721, 23.849], [6.322, 4.214, 25.614], [0.908, 5.656, 19.758], [9.826, 2.84, 24.143], [6.243, 1.648, 20.31], [9.858, 10.204, 20.472], [2.823, 1.408, 25.671], [4.583, 4.483, 21.667], [6.333, 4.953, 18.264], [6.327, 9.468, 25.622], [6.326, 8.092, 24.152], [3.664, 9.622, 16.74], [9.766, 8.314, 22.034], [4.576, 10.756, 25.247], [2.906, 8.584, 22.069], [1.077, 10.758, 25.245], [6.284, 3.019, 22.02], [4.575, 1.722, 23.856], [9.826, 6.655, 25.673], [6.32, 6.654, 25.675], [8.079, 9.5, 23.67], [2.847, 1.916, 20.25], [1.075, 6.974, 23.853], [7.977, 9.533, 21.473], [6.322, 8.272, 22.033], [2.824, 6.654, 25.669], [4.575, 6.975, 23.853], [2.822, 4.215, 25.608], [8.074, 6.975, 23.86], [2.773, 2.004, 18.147], [4.568, 4.244, 23.658], [1.072, 5.504, 25.238], [6.356, 10.747, 21.784], [1.075, 9.495, 23.667], [1.966, 7.372, 17.647], [0.939, 4.356, 21.44], [4.571, 5.504, 25.239], [6.324, 2.84, 24.146], [9.808, 3.119, 21.985], [4.564, 0.831, 15.057], [8.076, 10.758, 25.251], [4.398, 10.977, 20.235], [2.824, 2.839, 24.14], [6.528, 6.783, 19.55], [2.828, 9.466, 25.617], [9.824, 4.216, 25.612], [1.07, 4.246, 23.655], [2.69, 6.721, 19.581], [10.69, 6.42, 17.029], [1.047, 9.408, 21.587], [4.601, 7.691, 19.963], [8.073, 4.249, 23.66], [8.075, 1.725, 23.862], [9.827, 9.467, 25.625], [6.224, 5.504, 21.202], [4.588, 3.248, 20.025], [8.073, 5.505, 25.244], [8.132, 4.287, 21.478], [4.692, 9.319, 21.481], [7.96, 8.006, 20.171], [9.83, 1.408, 25.673], [9.848, 7.001, 20.24], [2.84, 3.077, 21.981], [10.296, 4.493, 17.58], [1.826, 11.083, 21.132], [8.527, 6.548, 16.076], [4.584, 9.498, 23.666], [5.952, 8.722, 15.48], [9.826, 8.094, 24.153], [11.164, 9.991, 18.053], [1.591, 1.394, 13.299], [8.37, 3.907, 18.249], [9.368, 10.611, 18.653], [4.826, 3.887, 18.082], [8.438, 9.808, 17.196], [6.362, 0.907, 11.416], [4.269, 1.196, 17.04], [7.368, 9.683, 9.696], [2.964, 5.594, 21.294], [7.555, 5.09, 15.25], [8.003, 4.974, 13.485], [6.968, 4.453, 11.833], [9.797, 5.596, 21.753], [10.594, 8.657, 13.039], [0.879, 2.859, 17.894], [7.781, 2.984, 19.946], [8.38, 5.486, 19.678], [0.421, 8.08, 15.742], [2.698, 8.44, 14.806], [9.619, 1.892, 18.205], [2.555, 3.929, 14.383], [1.386, 0.317, 15.678], [7.63, 10.744, 19.63], [1.216, 8.064, 20.149], [10.682, 3.997, 12.986], [6.654, 7.65, 17.761], [1.21, 7.387, 13.915], [5.679, 2.004, 18.237], [4.522, 3.975, 14.394], [1.168, 3.065, 19.861], [4.349, 9.498, 14.884], [5.753, 5.321, 15.326], [1.75, 9.166, 16.685], [9.652, 7.468, 18.262], [7.659, 8.331, 16.316]]}, "run_times": ["melt and quench of 2 cells with the learned potential PET-MAD, 64 runs (180 atoms): 2,666 to 7,675 s each on 4 vCPUs (AMD EPYC, Intel Xeon).", "r²SCAN relaxation, 128 runs (180 atoms): 144 to 955 s each on 16 vCPUs (AMD EPYC, Intel Xeon).", "HSE06 single point, 4 runs (180 atoms): 532 to 933 s each on 16 vCPUs (AMD EPYC)."]}